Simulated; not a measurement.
{"formula": "Y2NiRhO6", "space_group": "C2/m", "property": "refractive index and optical absorption", "method": {"name": "r²SCAN+U by independent particles, moved to HSE06's gap, without excitons, local fields, phonons or spin–orbit coupling", "program": "dft", "known_error": "We have no test on magnets, and in our tests on 54 other crystals with direct gaps over 1.2 eV, it missed the refractive index measured below the gap by 3% on average."}, "notes": ["The onsets share the error of HSE06's gap. In our tests on 44 magnetic insulators of 3d metals, HSE06 missed the measured gap, mostly an edge of absorption, by 0.7 eV on average, and was usually too wide.", "The remaining notes are on the crystal's structure and ground state.", "r²SCAN+U can choose the wrong magnetic order, or give one to a crystal that really has none."], "caution": "Some of these results are doubtful; see the notes after them.", "values": {"refractive_index_at_long_wavelengths": 2.61, "electronic_permittivity": 6.79, "refractive_index_at_589_nm": 2.4, "refractive_index_at_589_nm_by_polarisation": {"at 34° from b": 2.28, "at 61° from c": 2.28, "at 33° from c": 2.69}, "birefringence_at_long_wavelengths": 0.392, "birefringence_at_589_nm": 0.406, "abbe_number": null, "onset_of_direct_absorption_at_1_per_μm_eV": 1.6, "onset_above_band_gap_eV": 0.07, "onset_of_direct_absorption_at_10_per_μm_eV": 1.62, "direct_absorption_at_589_nm_per_μm": 26, "efficiency_of_an_ideal_solar_cell_0.5_μm_thick_by_direct_absorption_percent": 28.8}, "structure": {"cell": {"a": 9.541, "b": 5.381, "c": 5.444, "beta": 125.01}, "sites": [["Y", "4i", 0.2503, 0, 0.7236], ["Ni", "2a", 0, 0, 0], ["Rh", "2d", 0, 0.5, 0.5], ["O", "4i", 0.2576, 0, 0.1392], ["O", "8j", 0.0707, 0.2506, 0.321]], "relaxed_in": "r²SCAN+U (U = 2.4 eV on Ni)", "starting_structure": "a calculated one from the Alexandria database"}, "ground_state": {"method": "r²SCAN+U", "program": "dft", "energy_above_hull_meV_per_atom": 89, "magnetic_order": "antiferromagnetic"}, "notes_on_the_results": {"notes": ["Every transition is moved up by 1.28 eV, which makes the least direct gap 1.60 eV, as in HSE06. The band gap in HSE06 is 1.54 eV, and without phonons nothing is absorbed between the two.", "The transition across r²SCAN+U's least direct gap is weak: its Kane energy 2|p|²/m is 0.12 eV, as a mean over polarisations. No transition at that point up to 3.0 eV higher has a mean Kane energy of 1 eV. But absorption is strong just above that gap, so the transition across the least direct gap doesn't describe the edge.", "The polarisations' onsets lie close together: their spread, from where one reaches 1 per μm to where all do, is 0.07 eV.", "Up to 9 eV, the mean ε₂, smoothed by 0.1 eV, has peaks of 6.5 at 1.8 eV, 2.0 at 3.5 eV, 4.6 at 5.2 eV and 4.4 at 6.4 eV.", "Light of 589 nm lies above the direct gap, so the index there is the real part of a complex one, which we haven't tested and which can change fast with the wavelength. The mean index doesn't rise from 656 nm to 486, where it is 2.68 and 2.10, so it has no Abbe number.", "Sunlight (AM1.5G) offers 27.7 mA/cm² above the band gap of 1.54 eV, of which a film 500 nm thick on a mirror, with no reflection at its front, absorbs 25.3 by direct transitions. With only the radiative loss of a perfect absorber with that gap, a film's efficiency would be 28.8%. That is as uncertain as the absorption near the edge.", "The shift exceeds the gap that it corrects, so the strength of the absorption near the edge is uncertain. Where that absorption is strong, the index is uncertain too, even at long wavelengths. In a magnet one shift for all transitions is crude, and those within an ion's own shell, which colour many such crystals, are missing. Its magnetic order, with its orbitals, has less symmetry than the given structure, and so adds to any difference between polarisations. Domains, or warmth, would average that part out.", "HSE06 can hold up moments and open a false gap in a compound of a 4d or 5d metal that is really a metal, as many ruthenates and molybdates are.", "The remaining notes are on the crystal's structure and ground state.", "Another structure of this formula, one built by analogy with a form of La₂NiRhO₆, in space group P2_1/c, lies 73 meV per atom below the crystal.", "In its magnetic order, a distortion strains the crystal by up to 1.5% and shifts atoms by up to 0.05 Å, which is averaged out in the structure that is given.", "The crystal has moments on Rh, which has no U, and in our tests on such compounds so narrow a gap in r²SCAN+U was typically a seventh of HSE06's.", "The ground state leaves out spin–orbit coupling, which is strong on Rh, and can change or remove the moments, and with them the order and any gap."]}, "run_times": {"this_property": ["HSE06 single point with band energies (20 atoms, 32 k-points, bands at 2 k-points, spin-polarised): 84 s on 16 vCPUs (Intel Xeon).", "r²SCAN+U single point with independent-particle optics (20 atoms, 192 k-points, 186 bands, k·p interpolation between the k-points, spin-polarised): 2.8 min on 16 vCPUs (Intel Xeon).", "r²SCAN+U single point with independent-particle optics (20 atoms, 192 k-points, 1 k-point for the optics, 63 empty bands, spin-polarised): 3.1 min on 16 vCPUs (Intel Xeon).", "Together these used 2.0 vCPU-hours."]}}